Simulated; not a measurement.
{"formula": "GaAlN2", "space_group": "P3m1", "property": "point defect", "of": {"defect": "Mg on Ga's site"}, "method": {"name": "r²SCAN supercell at one k-point, searched from several starting structures in PBEsol, relaxed in VASP, given its energies by single points in our DFT code, corrected for its size, and set against HSE06's band edges", "program": "VASP 6.6.1 for the supercells' structures, with our DFT code for their energies, our DFT code for the band edges and the permittivity, and pydefect 0.10.1 for the correction", "known_error": "Twenty-four acceptors' levels were 0.26 eV from measured ones on average, and mostly too deep, and localised holes were up to 0.8 eV too deep; formation energies were 0.5 eV off for Schottky and Frenkel pairs, nearly all in halides, and a like calculation of neutral oxygen vacancies was 0.8 eV off. All those tests but the oxygen vacancies' had VASP's energies for the supercells, and not our DFT code's. The cells weren't relaxed again in our DFT code, which would usually change the energies only slightly."}, "notes": ["Charges from +1 to −1 were calculated, in a supercell of 64 atoms whose images lie 9.8 Å apart. There, at one mean-value k-point, away from Γ, VASP relaxed seven defect structures with PBEsol, and then, with r²SCAN, the best at each charge that the defect held. A relaxation stops, often at its first step in the second functional, once it is predicted to gain under 4 meV more in the first or 8 meV in the second, and that gain is counted. One that runs out of steps may have up to 50 meV left. The size correction (after Kumagai and Oba) uses a static permittivity of 8.6 to 9.7 by axis.", "The remaining notes are on the crystal's structure and ground state.", "The gap in r²SCAN is typically 20 to 30% too narrow, by our tests."], "caution": "Some of these results are doubtful; see the notes after them.", "structure": {"cell": {"a": 3.143, "c": 5.093}, "sites": [["Ga", "1a", 0, 0, 0], ["Al", "1b", "1/3", "2/3", 0.498], ["N", "1a", 0, 0, 0.3851], ["N", "1b", "1/3", "2/3", 0.8698]], "relaxed_in": "r²SCAN", "starting_structure": "a calculated one from the Materials Project"}, "values": {"host_band_gap_eV": 4.21, "stable_charges": [0, -1], "further_charges_may_be_stable": true, "transition_levels": [{"charges": "0/-1", "above_valence_band_eV": 0.74, "below_conduction_band_eV": 3.47}], "formation_energy_with_fermi_level_at_valence_band_top_eV": {"0": 2.14, "-1": 2.88}, "formation_energy_with_fermi_level_in_mid_gap_eV": 0.78, "growth_for_these_energies": {"favours_the_defect": "most", "chemical_potentials_from_elements_at_0_K_eV": {"Mg": -0.85, "Ga": -0.28}, "in_equilibrium_with": ["the phases into which the crystal would decompose, in its place", "N₂ gas at 1000 K and 1 bar", "solid AlN from the Materials Project", "solid Mg₃N₂ from the Materials Project"]}, "unpaired_electrons": {"0": 1, "-1": 0}}, "ground_state": {"method": "r²SCAN", "program": "our DFT code", "energy_above_hull_meV_per_atom": 8, "magnetic_order": "none"}, "notes_on_the_results": {"notes": ["Aligned by the mean electrostatic potential, HSE06's valence-band top lies 0.61 eV below r²SCAN's, and its conduction-band bottom 0.21 eV above r²SCAN's, whose gap is 3.39 eV with the supercell's settings. Unless it is said below, a deep level stays put while those edges move, so its depth changes by that edge's shift.", "The formation energies and levels are from single points in our DFT code with r²SCAN, at the same k-point, on the structures that VASP relaxed: the perfect cell's and the defect's at charges of +1 and −1, and also as the trapped hole distorts it. The elements' energies are our DFT code's too, as the chemical potentials are. The structures, the spins, the orbitals that decide which states count and the relaxation that follows a capture are VASP's. So are r²SCAN's own gap and band edges above.", "At the level (0/−1) the hole is localised on a single N (one with 1 Al, 2 Ga and 1 Mg neighbours), though it is at the point of spreading. Its energy is taken from the orbital that it empties, in the distorted cell with that orbital filled, since r²SCAN would spread it out, and moves with the valence-band top from r²SCAN to HSE06. In our tests holes that spread this far over their neighbours came out 0.2 to 0.3 eV too deep in a cell of the usual size. It isn't known whether the defect can turn positive, since no starting structure put a second hole into the first one's distortion.", "At a charge of −1, it has 4 N at 2.01 to 2.05 Å, where Ga had 4 N at 1.93 to 1.96 Å. At a charge of 0 the defect has the localised hole. 46% of its orbital is on one N, with 14% in all on two more N nearby. The first N's bond to Al, of 1.85 Å, lengthens by 0.06 Å, its 2 bonds to Ga, of 1.89 Å, lengthen by 0.05 Å, and its bond to Mg, of 2.01 Å, lengthens by 0.16 Å.", "These energies put the crystal 8 meV per atom above its competing phases of other formulas, which is within the functional's error, so it is taken as level with them, which narrows the chemical potentials' range or fixes them.", "The following capture's numbers are only for information, and aren't settled, since the carrier is loosely trapped, and in GaN such a one's emission came out 0.8 eV too low. At a charge of 0 the defect can capture an electron from the conduction-band bottom, which frees 3.47 eV. The atoms then move, by 1.4 amu^½ Å in mass-weighted distance, and give 0.68 eV to phonons, so the emission peaks at 2.79 eV. Of that relaxation, 0.19 eV is the correction for the cell's size, mostly for the ions' polarisation beyond it. The motion and its forces are only those within the cell. By the forces that set off that motion, the phonons' mean energy is 65 meV, and so the Huang–Rhys factor is 10. That makes the band 0.50 eV wide at half its height in the cold, and 0.54 eV at 300 K. The two states' parabolas cross 2.9 eV up, which is the classical barrier to capture without light. Any error in HSE06's gap passes into these energies.", "With the Fermi level at the valence-band top, the formation energy is 3.86 eV at a charge of +1. By these runs that charge is never stable, and in a larger cell the defect may not keep it.", "N₂ is taken as no richer than at 1000 K and 1 bar, and all else is at 0 K. With the Fermi level less than 1.33 eV below the conduction-band bottom its energy is below zero, so it would form until it had pushed the Fermi level back.", "Only the nearest neighbours are listed, so longer bonds may be left out. HSE06 often makes so wide a gap too narrow, by a few tenths of an eV or, in the widest, by over 2 eV, so levels may lie further from one edge or both than is given, and one just inside the true gap may be missed. The edges' error also passes into the formation energies of charged states, and of those with a shallow or localised carrier."]}, "run_times": {"this_property": ["Our DFT code, r²SCAN single point, 5 runs: from 3 s (4 atoms, 243 k-points) to 17 s (64 atoms, 1 k-point, charged cell) on 4 vCPUs, summing to 56 s.", "Our DFT code, HSE06 single point (4 atoms, 144 k-points): 5 s on 16 vCPUs (AMD EPYC).", "Our DFT code, r²SCAN single point with band energies, 2 runs (4 atoms, 450 k-points): 4 s (bands at 4 k-points) and 9 s (bands at 26 k-points) on 4 vCPUs.", "Our DFT code, r²SCAN DFPT Γ-point phonons, permittivity and Born charges with their ground state (4 atoms, 243 k-points, further k-points of its own for the field's response): 25 s on 4 vCPUs (Intel Xeon Platinum 8259CL).", "pydefect, finite-size charge corrections, 13 runs: 2 s each on 4 vCPUs, summing to 26 s.", "Its runs, timed or not, include those on the perfect crystal, and any on an element, but not those behind its hull of competing phases."]}}